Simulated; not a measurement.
{"formula": "LiNiNp2S5", "space_group": "Cmc2_1", "property": "magnetic ground state among collinear orders", "method": {"name": "r²SCAN", "program": "dft", "known_error": "On compounds of Ce, Yb and the actinides in our tests, it told rightly whether a magnet has a net moment or is an antiferromagnet in 29 of 41, and gave moments to 30 of 43 that have no magnetic order."}, "notes": ["The moments are spins alone, and a site's is that within a sphere whose radius is about 0.4 of its atom's shortest bond.", "A label such as Np1 counts that element's sites, in the structure's order.", "The values with spin–orbit coupling rest on a further run, with no atom moved and the spins started along c. All the others leave it out. A small change in an actinide's spin doesn't show that the coupling matters little.", "The polarisation is averaged over about 0.1 eV.", "Moments that are too large can reverse the polarisation's sign, as they do in iron.", "A partly filled 5f shell has several states in r²SCAN, and a calculation can end in one that is up to 0.1 eV per atom above the lowest, with another gap and another ranking of the magnetic orders.", "The moments on neptunium are the spins alone, without the orbital moment, which opposes the spin and is usually as large or larger. The real moments on neptunium, and their order, may be quite different, or they may vanish.", "In our tests r²SCAN made most magnetic metals' net moments too large, a few by over half. A weak moment can be several times too large, and even a large one may not be real.", "r²SCAN puts the filled 5f levels of neptunium too high and the empty ones too low, which can close a gap, and then makes its magnetic order and spin polarisation unreliable.", "Without a U, r²SCAN can turn an insulating sulfide or selenide with moments into a metal, as r²SCAN did GaV₄S₈ in our tests, though most such metals had no gap in HSE06 either."], "caution": "Some of these results are doubtful; see the notes after them.", "values": {"magnetic_order": "ferrimagnetic", "kind_of_order_is_decided_in_this_method": true, "net_moment_μB_per_formula_unit": 5.23, "magnetisation_T": 0.35, "site_moments_μB": {"Ni": -1.21, "Np1": 3.44, "Np2": 3.41, "S1": -0.18, "S2": -0.1, "S3": -0.15, "S4": -0.09, "S5": -0.16}, "spin_polarisation_at_fermi_level_percent": 67, "with_spin_orbit": {"sizes_of_spin_moments_μB": {"Ni": 1.21, "Np": 3.25, "S": 0.13}, "net_spin_moment_μB_per_formula_unit": 4.93}, "without_it_on_the_same_k_points": {"sizes_of_spin_moments_μB": {"Ni": 1.21, "Np": 3.42, "S": 0.14}, "net_spin_moment_μB_per_formula_unit": 5.24}, "list_of_orders": [{"order": "the ground state's order (spins opposed in all of the Ni–Np2 pairs at 3.46 Å, all of the Ni–Np1 pairs at 3.61 Å, none of the Np1–Np2 pairs at 4.05 Å, none at 4.70 Å, all of the Ni–Np1 pairs at 5.22 Å, none of the Np1–Np2 pairs at 5.59 Å and none at 5.79 Å)", "energy_meV_per_magnetic_atom": 0}, {"order": "spins opposed in all of the Ni–Np2 pairs at 3.46 Å, all of the Ni–Np1 pairs at 3.61 Å, none of the Np1–Np2 pairs at 4.05 Å, all at 4.70 Å, none of the Ni–Np1 pairs at 5.22 Å, none of the Np1–Np2 pairs at 5.59 Å and none at 5.79 Å", "energy_meV_per_magnetic_atom": 3.2}, {"order": "spins opposed in all of the Ni–Np2 pairs at 3.46 Å, all of the Ni–Np1 pairs at 3.61 Å, all of the Np1–Np2 pairs at 4.05 Å, none at 4.70 Å, all of the Ni–Np1 pairs at 5.22 Å, all of the Np1–Np2 pairs at 5.59 Å and none at 5.79 Å", "energy_meV_per_magnetic_atom": 9.7}, {"order": "spins opposed in all of the Ni–Np2 pairs at 3.46 Å, none of the Ni–Np1 pairs at 3.61 Å, all of the Np1–Np2 pairs at 4.05 Å, none at 4.70 Å, all of the Ni–Np1 pairs at 5.22 Å, all of the Np1–Np2 pairs at 5.59 Å and all at 5.79 Å", "energy_meV_per_magnetic_atom": 52}]}, "structure": {"cell": {"a": 3.865, "b": 15.922, "c": 11.281}, "sites": [["Li", "4a", 0, 0.1874, 0], ["Ni", "4a", 0, 0.4438, 0.4015], ["Np", "4a", 0, 0.127, 0.3055], ["Np", "4a", 0, 0.1248, 0.6659], ["S", "4a", 0, 0.0192, 0.9791], ["S", "4a", 0, 0.3046, 0.6516], ["S", "4a", 0, 0.3141, 0.3263], ["S", "4a", 0, 0.3425, 0.9862], ["S", "4a", 0, 0.4962, 0.7257]], "relaxed_in": "r²SCAN", "starting_structure": "a calculated one from the Alexandria database"}, "ground_state": {"method": "r²SCAN", "program": "dft", "energy_above_hull_meV_per_atom": 59}, "notes_on_the_results": {"notes": ["By their coarse meshes of k-points, the list's energies can be several meV off.", "Spins are opposed in all of the Ni–Np2 pairs at 3.46 Å and in all of the Ni–Np1 pairs at 3.66 Å. The pairs that S bridges at over 140° are Ni–S–Np at 5.16 Å (162°), all opposed; and Np–S–Np at 5.61 Å (160°) and 5.79 Å (175°), all parallel.", "This is the lowest state found from 36 collinear starts. The list's distances and energies, per Ni or Np atom, are from rougher runs with fewer k-points, on the structure to which parallel spins first relaxed. Some spins of a parallel start turned over by themselves, so there is no relaxed parallel state to compare with. The list leaves out further states, from +13.9 up."]}}